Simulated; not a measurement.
{"step": "HCHO* → CH2* + O*", "face": "θ-CuAl₂(001)", "about": "Part of a network of reactions for the thermal atomic layer deposition of CuAl2 on itself. The slab was cut from the crystal at rev-vdW-DF2's lattice (a = 6.044, c = 4.870 Å), and is 7.1 Å thick, with its lowest 55% of atoms held and Al outermost. In rev-vdW-DF2 it had the lowest surface energy of 29 endings of 9 low-index faces that aren't polar, each in its smallest cell, at chemical potentials midway between those of the film's equilibria with its two neighbouring solids. In rev-vdW-DF2's tests of this slab with Cl, CO and an adatom, a finer k-mesh than the energies' moved an energy of adsorption by up to 0.07 eV (5.8%), a wider cell (where the site was the same) by 0.02 eV (1.8%), and more held layers by 0.10 eV (8.0%), where the percentages are of those energies' mean size. The film is taken to be this form of the crystal, though it may grow in another, or be amorphous.", "method": "Plane-wave PAW DFT in our DFT code. rev-vdW-DF2 made the structures and vibrations, from starts that learned potentials proposed, and r²SCAN+rVV10, optB88-vdW and RPBE are single points on those structures. optB88-vdW is close kin to rev-vdW-DF2, so their agreement shows little, and RPBE has no dispersion, so it binds large fragments too weakly. A star marks what is adsorbed. Each fragment is alone in its cell on a clean face, where a film that grows is crowded and rough. Energies are electronic, with no zero-point energy unless they say so. The slab is Al64Cu24, with its lowest 48 atoms held, in a cell of 1.46 nm² by 22.5 Å, with a dipole correction. Its k-mesh is 3×3 for structures and 3×3 for energies, which are extrapolated from a Gaussian smearing of 0.2 eV. Each energy had a search for lower electronic states. rev-vdW-DF2's also tested for a magnet, and the other methods have spin only where it found one. Wavenumbers are with the slab held still, so by the reduced mass the stretch of a bond to one of its atoms is too low, by up to about half where that atom is much the lighter. Reactants and products are each at their lowest found, and apart, from runs that aren't among those timed here. Free molecules and solids were relaxed in rev-vdW-DF2 too, in cells and meshes of their own, and each method has one cutoff for them and the slab. Atoms count as bonded within 1.22 times the sum of their covalent radii plus 0.1 Å, and hollows of different stacking aren't told apart.", "search": "The learned potential PET-MAD began 18 scans and 40 guesses with the bonds half made, and refined the lowest, which it also tried at 24 other places. Another learned potential climbed from 32 copies of the lowest tops. DFT tried 2 of the lowest paths, and a lower one may exist. Moves between sites and conformers are taken to be faster than the step. One calculator jumped between all these structures, which is the likely cause of any warning on its trajectory's energy.", "known_errors": ["Against 15 barriers of small molecules on Ru, Rh, Ir and NiAl, derived from measurements (three are those of functionals that match molecular beams, one of them RPBE), the mean absolute error was 0.41 eV (46% of the mean size) in rev-vdW-DF2, 0.50 (55%) in r²SCAN+rVV10, 0.35 (39%) in optB88-vdW and 0.16 (18%) in RPBE. On average rev-vdW-DF2 put the 7 from the gas 0.56 eV (77%) too low, the 5 splittings on the surface 0.29 eV (31%) too low and the 3 recombinations 0.28 eV (22%) too high. In rev-vdW-DF2, 29 differences between them of over 0.2 eV (0.87 on average) were 58% off, and 86% had the right sign. So rev-vdW-DF2 missed our pass mark (0.2 eV and 25%, with differences under 50% off and 85% right in sign). RPBE met it. Trends between faces are barely tested. No measured case had a halogen, a precursor or a large ligand, or was on Mo or a silicide.", "A random 162 steps were searched again on PET-MAD alone, about three times as hard and from another seed. In rev-vdW-DF2 its top was over 0.1 eV lower (about 14% of a typical barrier) in 24, and that much higher in 11. Only 10 of the lower ones were converged saddles that lead to the products, and those were at most 0.5 eV lower.", "As a test of the program alone, VASP made r²SCAN+rVV10 single points on the same structures for 1099 steps of smaller fragments without spin. Its barriers differed from our DFT code's by a mean 0.004 eV (0.6% of their mean size), and by at most 0.03."], "outcome": "The top is a saddle that was converged on DFT's forces, with a negative curvature along its mode. DFT relaxations from its two sides gave the structures before and after it. Those could stop at 0.05 eV/Å, so either may be a shelf and no true minimum.", "top_above_the_reactants_eV": {"rev-vdW-DF2": 0.67, "r²SCAN+rVV10": 0.77, "optB88-vdW": 0.61, "RPBE": 0.65, "range": "0.16 eV, 24% of their mean size (0.16 eV without RPBE)"}, "top_above_the_free_molecule_eV": {"rev-vdW-DF2": -1.87, "r²SCAN+rVV10": -2.07, "optB88-vdW": -2.02, "RPBE": -1.24, "range": "0.83 eV, 46% of their mean size (0.20 eV without RPBE)", "signs": "agree"}, "reaction_energy_eV": {"rev-vdW-DF2": -1.66, "r²SCAN+rVV10": -1.82, "optB88-vdW": -1.73, "RPBE": -1.65, "range": "0.17 eV, 10% of their mean size (0.16 eV without RPBE)", "signs": "agree"}, "rates": {"about": "By transition-state theory, at kT/h over the highest in free energy of the top and the two sides, with no tunnelling, diffusion or count of equivalent paths. Where two fragments meet, a constant is per site, and is to be multiplied by both coverages. The adsorbate's atoms vibrate harmonically on a rigid slab, with imaginary modes and those under 50 cm⁻¹ raised to that, which understates the entropy of what is loosely bound.", "°C": [200, 300, 400], "forward": {"rev-vdW-DF2_zero_point_change_to_the_top_eV": -0.1, "rev-vdW-DF2_prefactor_over_the_top_at_300_°C_per_s": "2.8e+13", "log10_rate_constant_per_s": {"rev-vdW-DF2": [7.3, 8.4, 9.3], "r²SCAN+rVV10": [6.2, 7.6, 8.5], "optB88-vdW": [8.0, 9.0, 9.7], "RPBE": [7.5, 8.6, 9.4], "range": [1.8, 1.4, 1.2], "range_without_RPBE": [1.8, 1.4, 1.2]}}, "backward": {"rev-vdW-DF2_zero_point_change_to_the_top_eV": -0.03, "rev-vdW-DF2_prefactor_over_the_top_at_300_°C_per_s": "2.2e+13", "log10_rate_constant_per_s": {"rev-vdW-DF2": [-11.2, -6.9, -3.8], "r²SCAN+rVV10": [-14.0, -9.2, -5.8], "optB88-vdW": [-11.3, -7.0, -3.9], "RPBE": [-10.9, -6.7, -3.6], "range": [3.1, 2.5, 2.2], "range_without_RPBE": [2.8, 2.3, 2.0]}}, "from_the_gas": {"about": "Of an ideal gas that is trapped at every collision, and then either leaves or takes this step, on 15 sites a nm².", "collisions_per_site_and_s_at_10_Pa": [15000.0, 13000.0, 12000.0], "log10_chance_per_collision": {"rev-vdW-DF2": [0.0, 0.0, 0.0], "r²SCAN+rVV10": [0.0, 0.0, 0.0], "optB88-vdW": [0.0, 0.0, 0.0], "RPBE": [0.0, 0.0, 0.0], "range": [0.0, 0.0, 0.0], "range_without_RPBE": [0.0, 0.0, 0.0]}}}, "in_rev-vdW-DF2": {"apart": {"HCHO*": "C to 1 Al; O to 2 Al", "CH2*": "C to 2 Al", "O*": "O to 3 Al"}, "along_the_path": {"before": {"eV_against_the_top_on_the_structures_mesh": -0.67, "parting_C1–O4_Å": 1.51, "bonded": "C to 1 Al; O to 2 Al"}, "top": {"eV_against_the_top_on_the_structures_mesh": 0.0, "parting_C1–O4_Å": 2.24, "bonded": "C to 1 Al; O to 2 Al"}, "after": {"eV_against_the_top_on_the_structures_mesh": -1.75, "parting_C1–O4_Å": 2.82, "bonded": "C to 2 Al; O to 3 Al"}}, "at_the_top": {"bonds_to_the_slab_Å": {"C1–Al(s)": [1.95], "O4–Al(s)": [1.79, 1.79]}, "own_bonds_Å": {"C1–H2": 1.1, "C1–H3": 1.1}, "bader_charge_e": -2.17, "bader_charges_e": {"C1": -0.67, "H2": 0.03, "H3": 0.03, "O4": -1.56}, "work_function_eV": {"clean": 4.06, "with_it": 4.08}, "largest_move_of_a_slab_atom_Å": 0.28, "wavenumbers_cm-1": "273i 106 139 447 513 522 552 577 824 1332 2979 3060", "structure_Å": "C1 0.00 0.00 1.96; H2 0.51 -0.77 2.56; H3 -0.77 0.50 2.55; O4 -1.47 -1.47 1.12; Al(s) 0.67 0.67 0.26; Al(s) -0.36 -2.39 0.06; Al(s) -2.38 -0.36 0.06"}}, "notes": ["No barrier was sought between the gas and its adsorbed state."], "run_times": ["a search for a fragment's poses with the learned potential PET-MAD (92 atoms): 162 s on 16 vCPUs (AMD EPYC).", "a search for a step's saddles with the learned potential PET-MAD (92 atoms): 729 s on 16 vCPUs (AMD EPYC).", "rev-vdW-DF2 search for a saddle and its ends in our DFT code, with the learned potential PET-MAD choosing the steps (92 atoms): 1,364 s on 16 vCPUs (AMD EPYC).", "rev-vdW-DF2 relaxation of a slab in our DFT code (88 atoms): 45 s on 16 vCPUs (AMD EPYC).", "rev-vdW-DF2 single point on a slab in our DFT code, with a search for lower electronic states, 3 runs (88 to 92 atoms): 23 to 400 s each on 16 vCPUs (AMD EPYC).", "r²SCAN+rVV10 single point on a slab in our DFT code, with a search for lower electronic states, 2 runs (88 to 92 atoms): 96 to 176 s each on 16 vCPUs (AMD EPYC).", "optB88-vdW single point on a slab in our DFT code, with a search for lower electronic states, 2 runs (88 to 92 atoms): 29 to 62 s each on 16 vCPUs (AMD EPYC).", "RPBE single point on a slab in our DFT code, with a search for lower electronic states, 2 runs (88 to 92 atoms): 28 to 52 s each on 16 vCPUs (AMD EPYC).", "searches for saddles and their ends with a learned potential, and not DFT (92 atoms): 35 s on one shared H100.", "rev-vdW-DF2 force constants of an adsorbate by finite differences in our DFT code (92 atoms): 738 s on 16 vCPUs (AMD EPYC)."]}